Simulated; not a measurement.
{"formula": "C8H20N2O4", "space_group": "P-1", "property": "band gap under pressure", "method": {"name": "r²SCAN+rVV10, from cells of slightly less and more volume with the shape and atoms relaxed, at 0 K", "program": "dft", "known_error": "In our tests of r²SCAN on nine mostly stiff crystals without moments, the gap's dE/d ln V was on average 1.0 eV from the measured one and its dE/dP 7 meV per GPa, though a soft crystal's error per GPa can be many times that."}, "notes": ["Its molecules, chains or layers are only weakly bound to one another, so the modulus, and any slope per GPa, is rough.", "The remaining notes are on the crystal's structure and ground state.", "In a crystal of molecules, the gap in r²SCAN+rVV10 was typically 35 to 45% narrower than by G₀W₀ in our tests."], "caution": "Some of these results are doubtful; see the notes after them.", "values": {"gap_slope_with_pressure_meV_per_GPa": -29.9, "gap_slope_with_log_volume_eV": 0.41, "least_direct_gap_slope_with_log_volume_eV": 0.39, "hydrostatic_bulk_modulus_GPa": 13.6}, "structure": {"cell": {"a": 7.145, "b": 8.961, "c": 9.196, "alpha": 103.2, "beta": 106.75, "gamma": 94.55}, "sites": [["C", "2i", -0.0054, 0.205, 0.0939], ["C", "2i", 0.0439, 0.5157, 0.8073], ["C", "2i", 0.0958, 0.3652, 0.1975], ["C", "2i", 0.3076, 0.7496, 0.5936], ["C", "2i", 0.4281, 0.2285, 0.9638], ["C", "2i", 0.4276, 0.294, 0.7115], ["C", "2i", 0.4497, 0.9056, 0.6708], ["C", "2i", 0.4767, 0.1792, 0.8107], ["H", "2i", 0.0326, 0.6013, 0.2578], ["H", "2i", 0.0514, 0.7929, 0.0294], ["H", "2i", 0.0623, 0.8716, 0.4032], ["H", "2i", 0.0691, 0.3179, 0.403], ["H", "2i", 0.117, 0.5157, 0.9293], ["H", "2i", 0.0944, 0.1197, 0.1073], ["H", "2i", 0.1358, 0.8325, 0.8762], ["H", "2i", 0.1585, 0.5449, 0.7567], ["H", "2i", 0.151, 0.9715, 0.3149], ["H", "2i", 0.2221, 0.4023, 0.1626], ["H", "2i", 0.2158, 0.0107, 0.6989], ["H", "2i", 0.2564, 0.462, 0.4405], ["H", "2i", 0.2804, 0.2772, 0.3659], ["H", "2i", 0.2706, 0.2361, 0.9373], ["H", "2i", 0.2689, 0.2983, 0.6771], ["H", "2i", 0.367, 0.8322, 0.1644], ["H", "2i", 0.462, 0.145, 0.0339], ["H", "2i", 0.4706, 0.2614, 0.6055], ["H", "2i", 0.4955, 0.5893, 0.222], ["H", "2i", 0.4866, 0.6584, 0.9659], ["O", "2i", 0.0279, 0.9138, 0.3117], ["O", "2i", 0.1259, 0.7576, 0.5451], ["O", "2i", 0.3713, 0.0894, 0.3153], ["O", "2i", 0.3878, 0.6309, 0.5873], ["N", "2i", 0.1816, 0.3558, 0.3632], ["N", "2i", 0.3666, 0.0251, 0.7226]], "relaxed_in": "r²SCAN+rVV10", "starting_structure": "a measured one from the Crystallography Open Database"}, "ground_state": {"method": "r²SCAN+rVV10", "program": "dft", "energy_above_hull_meV_per_atom": 68, "band_gap_eV": 4.17, "magnetic_order": "none"}, "notes_on_the_results": {"notes": ["With 2% less and more volume (steps of 0.02 in ln V), and the shape and atoms relaxed, the pressure changes by +0.30 and −0.24 GPa, which is a bulk modulus of 13.6 GPa. Each 1% of volume changes a by 0.06%, b by 0.45% and c by 0.50%, and the angles too.", "The r²SCAN+rVV10 gap changes by −8 meV when squeezed and by +9 meV when stretched, so dE/d ln V is 0.41 eV and dE/dP is −29.9 meV per GPa.", "The least direct gap changes by −8 meV when squeezed and by +7 meV when stretched, so its dE/d ln V is 0.39 eV and its dE/dP is −28.9 meV per GPa.", "A slope of under 1 eV in the volume is within the method's error, so even its sign is unsure.", "The remaining notes are on the crystal's structure and ground state.", "Its volume ends 5% smaller than in the measured structure from which it began. The calculation leaves out thermal and zero-point expansion."]}, "run_times": {"this_property": ["r²SCAN+rVV10 relaxation in a fixed cell, 11 runs (68 atoms, 96 k-points): from 16 s (1 step) to 3.1 min (5 steps) on 16 vCPUs, summing to 9.4 min.", "r²SCAN+rVV10 single point with band energies, 3 runs (68 atoms, bands at 67 k-points): from 12 s (24 k-points) to 25 s (16 k-points) on 16 vCPUs, summing to 49 s.", "Together these used 2.7 vCPU-hours."]}}